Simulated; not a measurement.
{"formula": "MgPdIn5", "space_group": "P4/mmm", "property": "electric field gradients and quadrupole couplings", "method": {"name": "r²SCAN", "program": "dft", "known_error": "In our tests on 74 crystals, 83 quadrupole couplings of various elements lay typically 10% from the measured ones, and within 25% four times in five, though small ones can be far off."}, "notes": ["Spin–orbit coupling is left out, which can move the gradients at and beside In. In our tests it moved some heavy elements' by next to nothing, and Bi's in Bi₂Se₃ by over half."], "caution": "Some of these results are doubtful; see the notes after them.", "structure": {"cell": {"a": 4.648, "c": 7.5}, "sites": [["Mg", "1a", 0, 0, 0], ["Pd", "1b", 0, 0, 0.5], ["In", "1c", 0.5, 0.5, 0], ["In", "4i", 0, 0.5, 0.2914]], "relaxed_in": "r²SCAN", "starting_structure": "a guess, made by putting other elements into a known structure and scaling its cell"}, "values": {"sites": null}, "ground_state": {"method": "r²SCAN", "program": "dft", "energy_above_hull_meV_per_atom": 57, "magnetic_order": "none"}, "notes_on_the_results": {"notes": ["The gradients are for atoms at rest. Vzz is the tensor's principal value of largest size, in 10²¹ V/m², and η its asymmetry. C_Q is the size of eQVzz/h, for ¹¹⁵In, which has spin 9/2 and Q = +772 mb (Stone, IAEA, INDC(NDS)-0833, 2021). A site's number counts its element's sites in the structure's order. None is given as a value, since a gradient at In didn't settle.", "The gradient at In1 didn't settle, since its Vzz of about +0.34 changes by 0.13 on a coarser mesh of k-points.", "At In2, Vzz = +11.7 at right angles to c and η = 0.60, so ¹¹⁵In has C_Q = 218 MHz and its highest NQR line at 35.2 MHz.", "By Löwdin's projections, In2's p orbital along the axis of Vzz holds 0.54 electrons, and the two across it 0.75 each on average. These counts move charge from anions to cations, so they compare only between sites with like neighbours, and to about 0.03 electron. In our tests such counts followed large changes of a gradient, but not always those of about 10%.", "Vzz at other sites: Mg +0.49, Pd +0.54.", "At another element's site that isn't called unsure, a coarser mesh of k-points may change the gradient by up to a quarter, or by 0.04 × 10²¹ V/m² where it is small."]}, "run_times": {"this_property": ["r²SCAN single point with electric field gradients (7 atoms, 2,366 k-points): 10 s on 16 vCPUs (AMD EPYC).", "r²SCAN single point with electric field gradients (7 atoms, 1,210 k-points): 22 s on 4 vCPUs (AMD EPYC).", "r²SCAN single point (7 atoms, 576 k-points): 22 s on 4 vCPUs (AMD EPYC).", "Together these used 5.6 vCPU-minutes."]}}